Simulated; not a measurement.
{"formula": "La2Zn7In", "space_group": "P-4m2", "property": "Bader charges", "method": {"name": "r²SCAN, with Bader's analysis of the density", "program": "our DFT code", "known_error": "In our tests on over 100 crystals, our DFT code's and VASP's mean charges of an element differed by 0.01 e in the median, and by about 0.3 e at most, in perchlorates, where our DFT code's match a calculation with all the electrons."}, "notes": ["Sites are numbered by element in the order of the structure's list, and are given only where an element's atoms differ by 0.05 e or more.", "A Bader charge is not an oxidation state: in a salt it's usually smaller, and in an alloy it also counts how the atoms share the space.", "Our own script averages the atoms' charges, and gives any maximum of the density on a bond between two like atoms of a non-metal or metalloid to those atoms.", "Electrons between the atoms, as in an electride, count as an atom's unless the density has a maximum there."], "values": {"mean_charges_e": {"La": 1.5, "Zn": -0.39, "In": -0.26}, "charges_of_unlike_sites_e": {"Zn1": -0.32, "Zn2": -0.31, "Zn3": -0.26, "Zn4": -0.46, "Zn5": -0.46}, "mean_basin_volumes_Å3": {"La": 23.4, "Zn": 18.7, "In": 23.8}}, "structure": {"cell": {"a": 4.361, "c": 10.607}, "sites": [["La", "2g", 0, 0.5, 0.2388], ["Zn", "1a", 0, 0, 0], ["Zn", "1b", 0.5, 0.5, 0], ["Zn", "1c", 0.5, 0.5, 0.5], ["Zn", "2g", 0, 0.5, 0.6457], ["Zn", "2g", 0, 0.5, 0.8773], ["In", "1d", 0, 0, 0.5]], "relaxed_in": "r²SCAN", "starting_structure": "a calculated one from the Alexandria database"}, "ground_state": {"method": "r²SCAN", "program": "our DFT code", "energy_above_hull_meV_per_atom": 7, "magnetic_order": "none"}, "run_times": {"this_property": ["Our DFT code, r²SCAN single point with Bader charges (10 atoms, 432 k-points): 51 s on 4 vCPUs (AMD EPYC)."]}}